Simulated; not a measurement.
{"formula": "Cs3Cr2Cl9", "space_group": "P6_3/mmc", "property": "relaxed structure and formation energy", "method": {"name": "r²SCAN+U+rVV10 (U = 1 eV on Cr)", "program": "dft", "known_error": "On oxides and halides with a U in our tests, it missed measured formation enthalpies by 0.03 eV per atom and volumes by 2% on average. Its competing phases and elements may have used any of our builds. Put on one zero, their energies agreed within 0.13 meV per atom in nine of ten, but about one magnetic run in fifty ended in another state."}, "notes": ["A learned potential took the relaxation's first steps, and DFT finished it. No distortion of lower symmetry was looked for, except any that an order of spins or orbitals brings, so the crystal may be unstable against one.", "The hull is built from a list of measured and predicted phases of these elements, in the same method. Most of those were relaxed by a learned potential and then loosely by DFT, which in a few left the potential's cell as it was.", "The energies of the metals with a U, and of O₂, F₂ and Cl₂, each have a shift that is fitted to measured formation enthalpies.", "A label such as Cs1 counts that element's sites, in the structure's order.", "The formation energy is relative to bcc Cs, Cr's fitted energy and Cl₂'s fitted energy.", "Our list of phases has no other structure of this formula, so none was compared.", "Its gap is called direct or indirect in the zone of the magnetic cell, which is twice as large as the crystal's primitive cell and folds its bands.", "In our tests on five chlorides and bromides, the gap in r²SCAN with a U was up to 1.5 eV too narrow.", "r²SCAN+U+rVV10 can choose the wrong magnetic order, or give one to a crystal that really has none."], "values": {"formation_energy_eV_per_atom": -1.889, "energy_above_hull_meV_per_atom": 0, "band_gap_eV": 2.85, "gap_is_direct": true, "least_direct_gap_eV": 2.85, "density_g_per_cm3": 3.47, "volume_Å3_per_atom": 28.07, "magnetic_order": "antiferromagnetic", "kind_of_order_is_decided_in_this_method": true, "net_moment_μB_per_formula_unit": 0.0, "dimensions_of_bonding": 3, "is_polar": false, "nearest_neighbours_Å": {"Cr–Cl": 2.29, "Cs–Cl": 3.56}, "neighbours": {"Cs1": "12 Cl (6 at 3.57 and 6 at 3.58 Å) [CsCl₁₂ anticuboctahedron]", "Cs2": "12 Cl (3 at 3.56, 6 at 3.59 and 3 at 3.81 Å) [CsCl₁₂ cuboctahedron]", "Cr": "6 Cl (3 at 2.29 and 3 at 2.45 Å) [CrCl₆ octahedron, angles 83 to 94°]", "Cl1": "2 Cr at 2.45 Å (80° apart) and 4 Cs (2 at 3.58 and 2 at 3.81 Å)", "Cl2": "1 Cr at 2.29 Å and 4 Cs (1 at 3.56, 1 at 3.57 and 2 at 3.59 Å)"}, "shortest_distances_of_other_pairs_Å": {"Cr–Cr": 3.15}, "lowest_mixture_of_other_formulas": [{"formula": "Cs3CrCl6", "space_group": "C2/c", "share_of_atoms": 0.714, "formation_energy_eV_per_atom": -2.006, "structure_is_by_analogy": true}, {"formula": "CrCl3", "space_group": "R-3", "share_of_atoms": 0.286, "formation_energy_eV_per_atom": -1.428, "structure_is_from": "the Materials Project"}], "energy_above_that_mixture_meV_per_atom": -48}, "measured": ["Measured at an unlisted temperature: a = 7.217 Å and c = 17.910 Å (Saßmannshausen and Lutz, Zeitschrift für anorganische und allgemeine Chemie 627, 1071, 2001; COD 1526457). The relaxed volume is 2.7% smaller. In the measured cell, the relaxed fractional coordinates put every atom within 0.04 Å of its measured place.", "Measured: volume 28.85 Å³/atom (diffraction).", "Measured: volume 28.91 Å³/atom (diffraction)."], "structure": {"cell": {"a": 7.155, "c": 17.73}, "sites": [["Cs", "2b", 0, 0, 0.25], ["Cs", "4f", "1/3", "2/3", 0.0771], ["Cr", "4f", "1/3", "2/3", 0.661], ["Cl", "6h", 0.5159, 0.0318, 0.25], ["Cl", "12k", 0.1776, 0.3552, 0.5914]], "relaxed_in": "r²SCAN+U+rVV10 (U = 1 eV on Cr)", "before_relaxation": {"source": "a measured one from the Crystallography Open Database", "space_group": "P6_3/mmc", "cell": {"a": 7.217, "c": 17.91}, "sites": [["Cs", "2b", 0, 0, 0.25], ["Cs", "4f", "1/3", "2/3", 0.0766], ["Cr", "4f", "1/3", "2/3", 0.6614], ["Cl", "6h", 0.5182, 0.0364, 0.25], ["Cl", "12k", 0.1794, 0.3588, 0.593]]}}, "notes_on_the_results": {"notes": ["Through its 6 Cl, Cr shares a face with 1 Cr. That count leaves out Cs.", "The relaxed crystal is itself among the listed phases, one from the Materials Project, and the Materials Project or the COD lists a sample in its space group.", "Occupations of the d shells' natural orbitals, out of 1 for each spin, with U = 1 eV on Cr: Cr, majority 0.99 × 3, 0.37 × 2 and minority 0.26 × 2, 0.09 × 3."]}, "run_times": {"relaxation_and_ground_state": ["r²SCAN+U+rVV10 single point, 14 runs (spin-polarised): from 13 s (28 atoms, 32 k-points, light settings) to 71 s (28 atoms, 108 k-points) on 16 vCPUs, summing to 7.1 min.", "r²SCAN+U+rVV10 single point (28 atoms, 32 k-points, light settings): 30 s on 4 vCPUs (AMD EPYC).", "r²SCAN+U+rVV10 relaxation, 2 runs (spin-polarised): 27 s (28 atoms, 18 k-points, 7 steps) and 51 s (56 atoms, 8 k-points, 3 steps) on 16 vCPUs (AMD EPYC).", "r²SCAN+U+rVV10 single point with band energies, 2 runs (56 atoms, 54 k-points, spin-polarised): 2.1 min (bands at 28 k-points) and 2.6 min (bands at 29 k-points) on 16 vCPUs (AMD EPYC).", "Together these used 3.5 vCPU-hours."]}}